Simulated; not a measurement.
{"formula": "CaPtGaAl2", "space_group": "I4mm", "property": "Bader charges", "method": {"name": "r²SCAN, with Bader's analysis of the density", "program": "our DFT code", "known_error": "In our tests on over 100 crystals, our DFT code's and VASP's mean charges of an element differed by 0.01 e in the median, and by about 0.3 e at most, in perchlorates, where our DFT code's match a calculation with all the electrons."}, "notes": ["A Bader charge is not an oxidation state: in a salt it's usually smaller, and in an alloy it also counts how the atoms share the space.", "Our own script averages the atoms' charges, and gives any maximum of the density on a bond between two like atoms of a non-metal or metalloid to those atoms.", "Electrons between the atoms, as in an electride, count as an atom's unless the density has a maximum there.", "The values leave out spin–orbit coupling."], "structure": {"cell": {"a": 4.185, "c": 10.963}, "sites": [["Ca", "2a", 0, 0, 0], ["Pt", "2a", 0, 0, 0.373], ["Ga", "2a", 0, 0, 0.6015], ["Al", "4b", 0, 0.5, 0.25]], "relaxed_in": "r²SCAN", "starting_structure": "a calculated one from the Open Quantum Materials Database"}, "values": {"mean_charges_e": {"Ca": 1.42, "Pt": -3.03, "Ga": -1.49, "Al": 1.55}, "mean_basin_volumes_Å3": {"Ca": 13.9, "Pt": 35.6, "Ga": 27.1, "Al": 9.7}}, "ground_state": {"method": "r²SCAN", "program": "our DFT code", "energy_above_hull_meV_per_atom": 38, "magnetic_order": "none"}, "run_times": {"this_property": ["Our DFT code, r²SCAN single point with Bader charges (5 atoms, 864 k-points): 9 s on 4 vCPUs (AMD EPYC)."]}}